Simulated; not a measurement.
{"formula": "Ca2MnO4", "space_group": "I4/mmm", "property": "phonon spectrum", "method": {"name": "harmonic phonons by finite displacements in r²SCAN+U", "program": "Our DFT code for the forces and phonopy 4.13 for the interpolation, with our own scripts for the force constants and sums", "known_error": "In our tests of r²SCAN, 11 of 136 crystals with a measured structure had an imaginary mode, and in 7 crystals whose lowest mode was at 20i to 73i cm⁻¹, VASP's lay within 9 cm⁻¹ of it."}, "notes": ["The force constants are from frozen waves at 5 distinct wavevectors, on a superlattice that is at least 7 Å across.", "Its magnetic state has less symmetry than its space group, as has any distortion that comes with it, which can split modes, and where it makes two kinds of one named point, the softer is listed.", "The LO–TO splitting is from Born charges and ε∞ found by perturbation theory in our DFT code with PBEsol+U, on the crystal as relaxed in PBEsol+U, with a U of 3.9 eV on Mn, so the longitudinal modes and the highest frequency are less sure than the rest.", "The optical frequencies at Γ are without the shift of the longitudinal modes.", "The zone's boundary is listed only where a wave doubles the cell.", "The dispersion's lines are in the reciprocal axes of the conventional cell, and run from Γ up to the wave that doubles the primitive cell. A point with * is interpolated, which is least sure for the lowest branches, and can make a real mode imaginary. At ζ = 0 the longitudinal modes have their shift for that direction. On a superlattice under 10 Å across, a low mode with * can be off by half or more, as one was in our test of HfVGe. The moments make some equivalent directions unlike. Each line is only one of those, and its indices don't say which.", "A negative frequency is an imaginary one.", "Wavevectors q are in the reciprocal axes of the conventional cell.", "The remaining notes are on the crystal's structure and ground state.", "A real form can lie above another if it is made at high pressure or temperature. DFT can also misrank two forms, as r²SCAN puts rutile above anatase, and hcp Co above bcc.", "In our tests on oxides, the gap in r²SCAN with a U missed measured ones by 0.5 eV on average, and was about as often too wide as too narrow.", "r²SCAN+U can choose the wrong magnetic order, or give one to a crystal that really has none."], "caution": "Some of these results are doubtful; see the notes after them.", "values": {"has_imaginary_modes": true, "most_imaginary_frequency_cm-1": -129, "most_imaginary_at": "q = (1/2, 1/2, 0)", "highest_frequency_cm-1": 888, "optical_frequencies_at_gamma_cm-1": [157, 157, 167, 167, 264, 274, 274, 287, 287, 298, 318, 352, 352, 400, 511, 598, 634, 634], "highest_longitudinal_frequency_at_gamma_cm-1": 821, "frequencies_at_zone_boundary_cm-1": {"q = (1/2, 1/2, 0)": [-129, -80, 74, 156, 182, 186, 215, 238, 256, 256, 316, 329, 404, 424, 468, 491, 497, 513, 538, 722, 888], "q = (1/2, 0, 1/2)": [89, 141, 145, 155, 186, 201, 203, 266, 278, 288, 311, 322, 324, 345, 401, 438, 497, 553, 562, 618, 847], "q = (0, 0, 1)": [102, 102, 133, 133, 175, 175, 190, 250, 250, 257, 266, 292, 292, 297, 356, 356, 449, 635, 635, 642, 667]}, "dispersion_cm-1": {"(ζ, 0, 0)": {"ζ = 0": [0, 0, 0, 157, 157, 167, 217, 264, 274, 274, 287, 287, 298, 318, 352, 400, 447, 511, 598, 634, 821], "ζ = 1/4*": [99, 112, 149, 154, 173, 180, 189, 232, 274, 288, 293, 301, 327, 352, 372, 413, 478, 515, 579, 628, 839], "ζ = 1/2*": [86, 143, 144, 157, 185, 200, 216, 250, 273, 279, 322, 323, 339, 345, 395, 434, 500, 543, 569, 618, 847], "ζ = 3/4*": [118, 135, 139, 157, 176, 188, 232, 237, 258, 263, 276, 302, 315, 349, 355, 417, 449, 563, 594, 628, 808], "ζ = 1": [102, 102, 133, 133, 175, 175, 190, 250, 250, 257, 266, 292, 292, 297, 356, 356, 449, 635, 635, 642, 667]}, "(ζ, ζ, 0)": {"ζ = 0": [0, 0, 0, 157, 157, 167, 217, 264, 274, 274, 287, 287, 298, 318, 352, 400, 447, 511, 598, 634, 821], "ζ = 1/8*": [76, 90, 116, 145, 158, 183, 215, 239, 246, 265, 299, 299, 319, 341, 365, 405, 458, 511, 582, 646, 837], "ζ = 1/4*": [110, 130, 141, 150, 167, 199, 202, 221, 227, 229, 313, 320, 365, 383, 410, 416, 482, 511, 558, 676, 862], "ζ = 3/8*": [-12, 28, 99, 156, 171, 177, 207, 234, 246, 251, 317, 325, 407, 413, 434, 470, 497, 513, 545, 709, 880], "ζ = 1/2": [-129, -80, 74, 156, 182, 186, 215, 238, 256, 256, 316, 329, 404, 424, 468, 491, 497, 513, 538, 722, 888]}, "(0, 0, ζ)": {"ζ = 0": [0, 0, 0, 157, 157, 167, 167, 274, 274, 287, 287, 291, 298, 318, 352, 352, 452, 598, 634, 634, 689], "ζ = 1/4*": [33, 33, 61, 154, 154, 169, 169, 269, 270, 284, 289, 289, 298, 315, 353, 353, 451, 603, 634, 634, 687], "ζ = 1/2*": [64, 64, 118, 147, 147, 172, 172, 261, 261, 269, 291, 291, 298, 304, 354, 354, 451, 617, 635, 635, 682], "ζ = 3/4*": [90, 90, 139, 139, 167, 174, 174, 253, 253, 258, 284, 292, 292, 297, 356, 356, 450, 633, 635, 635, 673], "ζ = 1": [102, 102, 133, 133, 175, 175, 190, 250, 250, 257, 266, 292, 292, 297, 356, 356, 449, 635, 635, 642, 667]}}, "density_of_states": {"bin_width_cm-1": 50, "percent_of_modes": [1, 3, 9, 15, 13, 10, 9, 7, 8, 5, 5, 5, 3, 2, 1, 0, 2, 2], "percent_imaginary": 0.7}, "mean_frequency_cm-1": null, "zero_point_energy_meV_per_atom": null, "vibrational_entropy_J_per_K_mol_atoms": null, "isochoric_heat_capacity_J_per_K_mol_atoms": null}, "structure": {"cell": {"a": 3.692, "c": 11.815}, "sites": [["Ca", "4e", 0, 0, 0.3547], ["Mn", "2a", 0, 0, 0], ["O", "4c", 0, 0.5, 0], ["O", "4e", 0, 0, 0.1628]], "relaxed_in": "r²SCAN+U (U = 1.7 eV on Mn)", "starting_structure": "a calculated one from the Materials Project"}, "ground_state": {"method": "r²SCAN+U", "program": "our DFT code", "energy_above_hull_meV_per_atom": 7, "magnetic_order": "antiferromagnetic"}, "notes_on_the_results": {"notes": ["There are imaginary modes at 2 of the 5 wavevectors that were calculated. The lowest calculated mode is 129i cm⁻¹ at q = (1/2, 1/2, 0). It has 100% of its kinetic energy on O, and moves the atoms mostly perpendicular to c. O moves furthest. So the crystal would distort at 0 K, unless zero-point motion prevents it. Heat can make such a structure stable, which harmonic phonons can't show.", "The sums over the modes don't count as values, since they need every mode to be real. With every imaginary mode, which is 0.7% of all, taken as a real one of the same size, the sums over the zone give a mean frequency of 337 cm⁻¹, a zero-point energy of 62.7 meV per atom, and at 298 K an entropy of 20.1 and a heat capacity of 19.7 J/(K·mol of atoms).", "The forces are those of its calculated antiferromagnetic order at 0 K.", "The remaining notes are on the crystal's structure and ground state.", "The crystal lies 7 meV per atom above another structure of this formula, one from the Materials Project in space group I4_1/acd."]}, "run_times": {"this_property": ["Our DFT code, r²SCAN+U single point (14 atoms, 144 k-points, spin-polarised): 30 s on 4 vCPUs (AMD EPYC).", "Our DFT code, r²SCAN+U single point, 36 runs (spin-polarised): from 17 s (14 atoms, 144 k-points) to 1.7 min (28 atoms, 72 k-points) on 16 vCPUs, summing to 20 min.", "Our DFT code, PBEsol+U single point, 2 runs (14 atoms, spin-polarised): 11 s (75 k-points) and 15 s (256 k-points) on 4 vCPUs (AMD EPYC).", "Our DFT code, PBEsol+U relaxation (14 atoms, 75 k-points, spin-polarised, 5 steps): 15 s on 4 vCPUs (AMD EPYC).", "Our DFT code, PBEsol+U single point with band energies (14 atoms, 256 k-points, bands at 85 k-points, spin-polarised): 13 s on 16 vCPUs (AMD EPYC).", "Our DFT code, PBEsol+U single point with band energies (14 atoms, 256 k-points, bands at 16 k-points, spin-polarised): 18 s on 4 vCPUs (AMD EPYC).", "Our DFT code, PBEsol+U DFPT permittivity and Born charges with their ground state (14 atoms, 144 k-points, 288-point k-mesh for the field's response in a reduced basis, 480-point k-mesh for the sum of the electric susceptibility, spin-polarised): 2.2 min on 16 vCPUs (Intel Xeon).", "phonopy, phonon spectrum and thermal properties from given force constants (7 atoms): 2 s on 4 vCPUs (AMD EPYC).", "phonopy, phonon density of states from given force constants (7 atoms): 2 s on 4 vCPUs (AMD EPYC).", "phonopy, phonon dispersion from given force constants (7 atoms): 2 s on 4 vCPUs (AMD EPYC).", "Together these used 6.1 vCPU-hours."]}}